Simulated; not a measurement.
{"formula": "Cu4AgAu5", "space_group": "P4/mmm", "property": "plasma frequency and Fermi velocity", "method": {"name": "r²SCAN", "program": "The DFT code and BoltzTraP2 26.3.1", "known_error": "In our tests on 28 metals, its plasma frequencies missed the measured ones by 13% in the median and were mostly too high, most of all in the magnets Fe and FeSn, at 1.7 and 2.6 times the measured."}, "notes": ["BoltzTraP2 interpolated the bands from 5957 irreducible k-points. The sums over the Fermi surface are at 300 K, without spin–orbit coupling. The plasma frequency is Drude's, unscreened. All electrons are taken to have one mean free path λ, which isn't calculated. Correlations that make electrons heavier are left out."], "values": {"plasma_frequency_eV": 8.2, "rms_fermi_velocity_1e5_m_per_s": 11.8, "resistivity_times_mean_free_path_1e-16_ohm_m2": 8.88, "lowest_plasma_frequency_eV": 7.76, "highest_plasma_frequency_eV": 8.41, "resistivity_times_mean_free_path_along_best_axis_1e-16_ohm_m2": 8.14, "resistivity_times_mean_free_path_along_worst_axis_1e-16_ohm_m2": 10.9}, "structure": {"cell": {"a": 2.879, "c": 18.207}, "sites": [["Cu", "2g", 0, 0, 0.211], ["Cu", "2g", 0, 0, 0.4037], ["Ag", "1a", 0, 0, 0], ["Au", "1d", 0.5, 0.5, 0.5], ["Au", "2h", 0.5, 0.5, 0.1153], ["Au", "2h", 0.5, 0.5, 0.3073]], "relaxed_in": "r²SCAN", "starting_structure": "a calculated one from the Alexandria database"}, "ground_state": {"method": "r²SCAN", "program": "dft", "energy_above_hull_meV_per_atom": 0, "magnetic_order": "none"}, "notes_on_the_results": {"notes": ["The plasma frequency is 8.41 eV in the ab plane and 7.76 along c, with a root mean square of 8.20. On their own k-mesh, these sums have 0.28 states per eV and atom at the Fermi level.", "The resistivity times λ is 8.14 × 10⁻¹⁶ Ω m² in the ab plane and 10.9 along c, with a harmonic mean of 8.88."]}, "run_times": {"this_property": ["r²SCAN single point with band energies (10 atoms, 392 k-points, bands at 70 k-points): 29 s on 4 vCPUs (AMD EPYC).", "r²SCAN single point with band energies, 20 runs (10 atoms, 392 k-points): from 10 s (bands at 161 k-points) to 41 s (bands at 744 k-points) on 16 vCPUs (AMD EPYC), summing to 8.2 min.", "BoltzTraP2, band interpolation and Boltzmann transport, 5 runs (10 atoms, 10 bands): from 17 s (70 irreducible k-points) to 51 s (2,208 irreducible k-points) on 4 vCPUs (Intel Xeon), summing to 2.1 min.", "BoltzTraP2, band interpolation and Boltzmann transport (10 atoms, 10 bands, 5,957 irreducible k-points): 4.0 min on 32 vCPUs (AMD EPYC).", "Together these used 4.5 vCPU-hours."]}}